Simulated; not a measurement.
{"title": "Diffusion of O through NbC, as an interstitial", "series": ["Light impurities in NbC, between the sites", "O in conducting carbides, between the sites"], "method": "Plane-wave PAW DFT in VASP 6.6.1, in a neutral periodic cell of the ideal crystal, of fixed size, with no spin–orbit coupling. The supercells have no spin, though PBEsol tested the guest's main structures for a moment. The learned potentials PET-OMat-S 1.0 and PET-MAD-S 1.6 proposed structures and shaped the optimiser's steps, and give none of the values. r²SCAN relaxed them with quicker settings: a coarse 2×2×2 k-mesh, a smearing of 0.2 eV, a cutoff of 400 eV, and softer PAW datasets, some with fewer semicore shells. Those also gave the guest's force constants, by central differences with the host held still. Its final energies are single points at 500 eV, with the recommended or harder datasets, on a 5×5×5 mesh in the coarse mesh's density (Harris's energy), extrapolated from a smearing of 0.1 eV to none. For those each structure was given any symmetry that it had within 0.1 Å, and stretched to those datasets' lattice, which was relaxed at 800 eV. r²SCAN+rVV10, PBEsol and RPBE gave single points at those structures on the coarse mesh, stretched to each one's own lattice (for r²SCAN+rVV10 only to first order, by the pressure), and take r²SCAN's correction for the mesh and its force constants. Each relaxed its own gases and elements.", "search": "Between them the potentials found 22 forms and tried 212 paths. r²SCAN's runs on those that could matter numbered 40 for single points, 3 for relaxations and 5 for searches for saddles. Each new saddle that converged was followed down to its ends. Twenty random cases were searched again, harder and from another seed but with the same potentials. They gave no path that was over 0.02 eV (1%) lower. The guest may push out a host atom that stays near, but the crystal has no other defect. In a real film, grain boundaries are often much faster than the lattice.", "definitions": "A migration barrier is the highest saddle of the lowest path found on which the guest can travel without end in those directions, over its lowest form. Directions are on the conventional cell's three axes. The diffusivity is a lone interstitial's, from harmonic transition-state theory for each hop found, summed over the crystal's network of them. It counts only the guest's own vibrations, and leaves out the host's, tunnelling, recrossing, expansion, melting and changes of phase. The theory fails where a barrier is under a few kT, and an error of 0.1 eV is 0.75 decades at 400 °C. The activation energy and D₀ are those of the tangent to ln D against 1/kT. The permeability is the interstitials' steady flux times a film's thickness, with 1 bar of each named gas on one side and no guest on the other. It assumes a dilute solution, surfaces in equilibrium with the gases, and that no compound of the guest forms, so under a reactive gas it's only a coefficient, to be scaled down to the guest's real activity. A relaxation volume is the defect's swelling of the crystal at a fixed shape: the rise in the cell's pressure times its volume, over the bulk modulus for an even scaling of the perfect crystal. A free crystal's can differ much where the crystal is anisotropic or its atoms shift under pressure, and a small one even in sign. The strain energy is roughly what the even swelling would release, and hasn't been taken off.", "known_errors": "The main method was set against measurements of B, C, N or O in compounds: 1 of its activation energies was off by 8% (0.17 eV too high). That had too few cases for a verdict. Any other quantity here is unchecked. In tests, a still finer mesh moved barriers by up to 0.04 eV (3%) in eight cases, harder datasets at 600 eV by up to 0.01 eV (1%) in six, and a self-consistent density by as much in five. The fine mesh's own correction can be 0.2 eV (about 10%), so the path that the coarse one chose may not be quite the lowest. The cell's size wasn't tested. Relaxation volumes come from the coarse mesh, and were up to 12% off for five interstitials, and probably about 20% for copper's vacancy, though one doubtful test gave 50%. A hop that seemed to lie well under the highest had only one single point, which can miss its top.", "host": {"name": "NbC", "structure": "rock salt", "space_group": "Fm-3m (225)", "r²SCAN lattice constants, Å": [4.479, 4.479, 4.479], "r²SCAN bulk modulus, under a uniform stretch with no relaxation, GPa": 312, "supercell": "128 sites, about 13 Å or more from their images", "formation energy, eV per atom": {"r²SCAN": -0.69, "r²SCAN+rVV10": -0.7, "PBEsol": -0.64, "RPBE": -0.61}, "r²SCAN mean Bader charges, e": {"Nb": 1.81, "C": -1.81}}, "traps": "In r²SCAN, the C vacancy binds this guest by 4.55 eV. In r²SCAN, the Nb vacancy binds this guest by 3.70 eV. That vacancy isn't a plain one: with the guest a host atom leaves its site. With vacancies in equilibrium, r²SCAN has at most about 10^-31 of the guests as interstitials at 400 °C. So a measured diffusivity would be that much lower, unless the guest moves faster with vacancies, which wasn't calculated. Such traps lower the effective diffusivity, but not the steady permeation by interstitials.", "values": {"migration barrier in all three dimensions, eV": {"static": {"r²SCAN": 1.39, "r²SCAN+rVV10": 1.35, "PBEsol": 1.39, "RPBE": 1.39}, "with zero-point energies": {"r²SCAN": 1.4, "r²SCAN+rVV10": 1.36, "PBEsol": 1.41, "RPBE": 1.41}}, "agreement": "r²SCAN, r²SCAN+rVV10, PBEsol and RPBE put the lowest static barrier from 1.35 to 1.39 eV, a spread of 3% of r²SCAN's value.", "diffusivity": {"log₁₀ D, with D in m²/s": {"100 °C": {"r²SCAN": -26.8, "r²SCAN+rVV10": -26.3, "PBEsol": -26.9, "RPBE": -26.8}, "400 °C": {"r²SCAN": -18.5, "r²SCAN+rVV10": -18.1, "PBEsol": -18.4, "RPBE": -18.4}, "800 °C": {"r²SCAN": -14.6, "r²SCAN+rVV10": -14.4, "PBEsol": -14.5, "RPBE": -14.6}}, "activation energy at 400 °C, eV": {"r²SCAN": 1.38, "r²SCAN+rVV10": 1.34, "PBEsol": 1.4, "RPBE": 1.39}, "log₁₀ D₀ at 400 °C, with D₀ in m²/s": {"r²SCAN": -8.1, "r²SCAN+rVV10": -8.1, "PBEsol": -7.9, "RPBE": -8.0}}, "log₁₀ of the permeability, in atoms m⁻¹ s⁻¹": {"under O₂": {"100 °C": {"r²SCAN": -19.2, "r²SCAN+rVV10": -17.9, "PBEsol": -20.6, "RPBE": -25.9}, "400 °C": {"r²SCAN": -2.7, "r²SCAN+rVV10": -2.0, "PBEsol": -3.5, "RPBE": -6.4}, "800 °C": {"r²SCAN": 5.0, "r²SCAN+rVV10": 5.5, "PBEsol": 4.5, "RPBE": 2.7}}, "under H₂O and H₂": {"100 °C": {"r²SCAN": -47.5, "r²SCAN+rVV10": -46.2, "PBEsol": -50.9, "RPBE": -52.6}, "400 °C": {"r²SCAN": -17.2, "r²SCAN+rVV10": -16.5, "PBEsol": -19.1, "RPBE": -20.1}, "800 °C": {"r²SCAN": -3.0, "r²SCAN+rVV10": -2.6, "PBEsol": -4.2, "RPBE": -4.8}}}}, "the lowest form, in r²SCAN": {"form": "The guest is on a site of C, 0.29 Å from its centre. An atom of C (2.5 Å from the guest) lies off the sites, or shares one.", "guest's nearest atoms' distances, Å": {"Nb": [2.23, 2.25, 2.25, 2.51, 2.51, 2.7], "C": [2.54]}, "guest's Bader charge, e": -1.37, "guest's Bader volume, Å³": 10.7, "quanta of the guest's vibrations, meV": [36, 37, 47], "relaxation volume, Å³": 9.1, "strain energy of the fixed cell, eV": 0.06, "atoms around the guest (x y z from it, Å)": "Nb 0.14 2.22 -0.14; Nb -2.24 -0.17 -0.14; Nb 0.14 -0.17 2.24; Nb 0.23 -0.14 -2.50; Nb 2.50 -0.14 -0.23; C 1.27 -1.79 -1.27; Nb -0.05 -2.70 0.05; C 0.15 2.07 2.10; C -2.10 2.07 -0.15; C -2.10 -0.18 2.10; C 2.38 -0.19 2.06; C -2.06 -0.19 -2.38; C 2.40 2.07 -0.16; C 0.16 2.07 -2.40; C -2.16 -2.45 -0.13; C 0.13 -2.45 2.16; C 0.32 -2.43 -2.24; C 2.24 -2.43 -0.32"}, "the highest saddle for travel in all three dimensions, in r²SCAN": {"on a hop in which": "the guest moves 1.0 Å", "form": "The guest lies 1.54 Å from the nearest site, which is one of C.", "guest's nearest atoms' distances, Å": {"C": [1.8, 2.31, 2.31, 2.31], "Nb": [2.05, 2.05, 2.05]}, "guest's Bader charge, e": -1.1, "guest's Bader volume, Å³": 7.4, "quanta of the guest's vibrations across the path, meV": [76, 76], "relaxation volume, Å³": 10.1, "strain energy of the fixed cell, eV": 0.07, "atoms around the guest (x y z from it, Å)": "C -1.04 1.04 1.04; Nb -0.98 -1.50 0.98; Nb -0.98 0.98 -1.50; Nb 1.50 0.98 0.98; C -0.97 -1.48 -1.48; C 1.48 -1.48 0.97; C 1.48 0.97 -1.48; Nb 1.35 -1.35 -1.35; Nb -3.17 0.91 0.91; Nb -0.91 0.91 3.17; Nb -0.91 3.17 0.91"}, "path": {"about": "These hops can be repeated without end, with any steps between forms that differ by under 0.35 Å, which are taken to have no barrier and aren't listed. Energies here are r²SCAN's with the quicker settings, which can be 0.1 eV or more off, over form A, which is the lowest. A form with no energy wasn't fully relaxed in DFT, and its shape may be a learned potential's. A is in none of these hops, so the barrier includes their forms' height over it, and reaching them from A may cost more.", "forms": {"A": {"energy, eV": 0.0, "form": "The guest is on a site of C, 0.29 Å from its centre. An atom of C (2.5 Å from the guest) lies off the sites, or shares one.", "guest's nearest atoms' distances, Å": {"Nb": [2.23, 2.25, 2.25, 2.51, 2.51, 2.7], "C": [2.54]}}, "B": {"energy, eV": null, "form": "The guest lies 0.95 Å from the nearest site, which is one of C.", "guest's nearest atoms' distances, Å": {"C": [1.34]}}, "C": {"energy, eV": null, "form": "The guest lies 1.95 Å from the nearest site, which is one of Nb.", "guest's nearest atoms' distances, Å": {"Nb": [2.09, 2.09, 2.09, 2.09], "C": [2.19, 2.19, 2.2, 2.2]}}}, "hops": [{"from": "B", "to": "C", "in which": "the guest moves 1.0 Å", "top, eV": 1.65}, {"from": "C", "to": "B", "in which": "the guest moves 1.0 Å", "top, eV": 1.65}, {"from": "B", "to": "B", "in which": "the guest moves 1.08 Å", "top, eV": 0.86}]}, "run_times": ["a perfect crystal, relaxed in r²SCAN in VASP, 4 runs (1 to 2 atoms): 56 to 140 s each on 32 vCPUs (AMD EPYC, Intel Xeon).", "a perfect crystal, relaxed in PBEsol in VASP, 3 runs (1 to 2 atoms): 43 to 53 s each on 32 vCPUs (AMD EPYC, Intel Xeon).", "a perfect crystal, relaxed in RPBE in VASP, 3 runs (1 to 2 atoms): 35 to 64 s each on 32 vCPUs (AMD EPYC, Intel Xeon).", "a perfect crystal, relaxed in r²SCAN+rVV10 in VASP, 3 runs (1 to 2 atoms): 68 to 127 s each on 32 vCPUs (AMD EPYC).", "a reference gas, relaxed in r²SCAN in VASP, with its vibrations, 3 runs (2 to 3 atoms): 197 to 478 s each on 16 vCPUs (AMD EPYC).", "a reference gas, relaxed in PBEsol in VASP, with its vibrations, 3 runs (2 to 3 atoms): 195 to 297 s each on 16 vCPUs (AMD EPYC, Intel Xeon).", "a reference gas, relaxed in RPBE in VASP, with its vibrations, 3 runs (2 to 3 atoms): 90 to 297 s each on 16 vCPUs (AMD EPYC, Intel Xeon).", "a reference gas, relaxed in r²SCAN+rVV10 in VASP, with its vibrations, 3 runs (2 to 3 atoms): 550 to 1,077 s each on 16 vCPUs (AMD EPYC).", "single points in r²SCAN and r²SCAN+rVV10 in VASP, with Bader charges by critic2, and r²SCAN's levels on the fine mesh, 4 runs (128 to 129 atoms): 3,920 to 22,862 s each on 32 vCPUs (AMD EPYC, Intel Xeon).", "a PBEsol single point in VASP, on the coarse mesh, 4 runs (128 to 129 atoms): 1,002 to 1,577 s each on 16 vCPUs (AMD EPYC).", "a RPBE single point in VASP, on the coarse mesh, 4 runs (128 to 129 atoms): 1,152 to 3,766 s each on 16 vCPUs (AMD EPYC, Intel Xeon).", "a search for forms and paths with the learned potential PET-OMat-S 1.0, which only proposes structures (129 atoms): 1,923 s on 8 vCPUs (AMD EPYC).", "a search for forms and paths with the learned potential PET-MAD-S 1.6, which only proposes structures (129 atoms): 4,794 s on 8 vCPUs (AMD EPYC).", "the choice of the next runs, with any further paths from the learned potential PET-OMat-S 1.0, 8 runs: 4 to 77 s each on 4 vCPUs (AMD EPYC, Intel Xeon).", "a r²SCAN single point in VASP, to screen a proposed structure, 40 runs (129 atoms): 615 to 1,771 s each on 16 vCPUs (AMD EPYC, Intel Xeon).", "a r²SCAN relaxation in VASP, with the guest's force constants, 3 runs (129 atoms): 2,545 to 5,469 s each on 32 vCPUs (AMD EPYC).", "a r²SCAN search for a saddle in VASP, with the guest's force constants and a descent to its ends, 3 runs (129 atoms): 3,255 to 10,649 s each on 32 vCPUs (AMD EPYC, Intel Xeon).", "a r²SCAN search for a saddle in VASP, from an elastic band, with the guest's force constants and a descent to its ends, 2 runs (129 atoms): 19,233 to 32,545 s each on 32 vCPUs (AMD EPYC).", "PBEsol single points in VASP, with and without spin, 2 runs (129 atoms): 2,349 to 2,634 s each on 16 vCPUs (AMD EPYC)."]}